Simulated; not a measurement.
{"formula": "SrAuSi2", "space_group": "P2_1/m", "property": "orbital make-up of the electronic states", "method": {"name": "r²SCAN, with Löwdin's projections of the states", "program": "our DFT code", "known_error": "In our tests on 61 crystals, our DFT code and VASP agreed within 0.05 eV on a centre and 1 point on a share nine times in ten, but another choice of orbitals often changes a share by 10 to 60% of itself, and typically moves a centre by 0.1 eV, or by 0.3 for an early metal's d and 0.7 for a metal's p."}, "notes": ["Our DFT code projects the states on free atoms' orbitals, made orthogonal by Löwdin's method, and our own script averages over energy, so counts and shares are approximate.", "A shell's centre is the mean energy of the middle 80% of its filled states, over all its element's atoms, and its marks are the means around their 10% and 90% points. Its count includes its share of the bonds, so a formally empty shell has one too.", "Energies are from the Fermi level, and states are counted down to −12 eV, or −17 for Si 3p. A shell may have gaps between its marks, so its centre is a mean and needn't be a level. Weight in a distant band can pull a mark far out, and the centre too.", "Densities of states are of both spins, and are converged to about 5%, except beside narrow peaks and in dips. Those at the Fermi level are averaged over about 0.1 eV, so beside a steep edge they take in its tail.", "The rest of the states lies in shells that aren't named, such as most elements' outer s, or in no orbital, as between the atoms. Most metals' empty p shells aren't projected on, so their neighbours' counts and shares take in part of that weight.", "The empty d shell of Sr is projected on for the shares, and not for the counts.", "The d shell of Sr is wide enough to take in part of the neighbours' states, so its weight at the Fermi level can be too high.", "These states are calculated without spin–orbit coupling, which would split Au 5d."], "structure": {"cell": {"a": 4.502, "b": 4.034, "c": 9.429, "beta": 100.84}, "sites": [["Sr", "2e", 0.0793, 0.25, 0.2015], ["Au", "2e", 0.3832, 0.25, 0.6608], ["Si", "2e", 0.467, 0.25, 0.9307], ["Si", "2e", 0.8173, 0.25, 0.5116]], "relaxed_in": "r²SCAN", "starting_structure": "a calculated one from the Alexandria database"}, "values": {"filled_shells": {"Au 5d": {"electrons_per_atom": 9.6, "centre_eV": -5.6, "lower_mark_eV": -6.8, "upper_mark_eV": -3.7}, "Si 3p": {"electrons_per_atom": 3.2, "centre_eV": -3.5, "lower_mark_eV": -7.6, "upper_mark_eV": -0.9}}, "states_at_the_fermi_level_per_eV_per_atom": 0.23, "mean_states_per_eV_per_atom_in_ranges_from_the_fermi_level": {"−1.5 to 0 eV": 0.35, "−0.3 to 0 eV": 0.2, "0 to 0.3 eV": 0.28, "0 to 1.5 eV": 0.32}, "shares_at_the_fermi_level_percent": {"Si 3p": 48, "Sr 4d": 30, "Au 5d": 7, "the rest": 15}, "states_at_the_fermi_level_per_eV_per_atom_of_its_element": {"Sr 4d": 0.28, "Au 5d": 0.069, "Si 3p": 0.22}}, "ground_state": {"method": "r²SCAN", "program": "our DFT code", "energy_above_hull_meV_per_atom": 87, "magnetic_order": "none"}, "notes_on_the_results": {"notes": ["Within 1.5 eV of the Fermi level the density of states, per eV and atom and averaged over about 0.1 eV, is highest (0.54) at −1.45 eV. Within 1.5 eV of the Fermi level it is lowest (0.19) at −0.15 eV."]}, "run_times": {"this_property": ["Our DFT code, r²SCAN single point with density of states, 2 runs (8 atoms, 288 k-points, 1,680-point k-mesh for the density of states): 18 to 25 s each on 16 vCPUs (AMD EPYC).", "Of these, the runs added for the analysis of the shells (methods run: r²SCAN) used 4.8 vCPU-minutes.", "Of these, the runs added for the analysis of the Fermi level (methods run: r²SCAN) used 6.7 vCPU-minutes.", "A calculation may also rest on runs that weren't added for it."]}}